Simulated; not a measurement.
{"material": "amorphous SiO₂/largely crystalline HfO₂ with an oxide layer of 75% Ag and 25% B", "family": "dipole layers between amorphous silica and largely crystalline hafnia", "design": {"dopant": "B", "codopant": "Ag", "share": 75}, "added_cations_1e14_per_cm2": {"Ag": 5.44, "B": 1.81}, "method": "Learned potentials made this structure. NEP89 quenched the two films, and PET-MAD relaxed them, and then, with every mass set to 25 u, melted the middle of the stack at 5000 K, held it at 3200 K for 4.5 ps, cooled it to 1400 K in 9 ps and then to 100 K, and relaxed it. r²SCAN at 500 eV (PAW, Γ point, dipole correction) then relaxed it for up to 12 steps, towards 0.12 eV/Å. Atoms tagged 0 stayed where the potentials put them, and those tagged 2 moved as one body. The undoped stacks' and crystalline oxides' values were calculated beforehand in the DFT code, with the same PAW files. A threshold shift is the vacuum step of a blank, which is the same stack with a layer of HfO₂, less this stack's.", "check_against_measurements": "This method missed its check: for six elements, differences between mean shifts were 0.32 V off, where 0.25 was allowed and predicting no change gives 0.44. That supports a large change's direction, and not its size. The other quantities are unchecked. No measured shift was compared for Ag. No measured shift was compared for B.", "limits": "There is no silicon channel, gate metal or fixed charge, and the layer was put at the interface by hand. The potentials have no explicit long-range electrostatics. PET-MAD's energies favour large dipoles more than r²SCAN's do, so it probably exaggerates differences between layers. The slab's free faces can set its gap. The melt's height is fixed by an assumed volume for each oxide, which the added thickness mostly repeats.", "note": "This is one small glass. Its step scatters from glass to glass by 0.6 to 1.2 V, depending on the layer, so only the mean of many is a prediction. A state's shares are as the DFT code divides it among the atoms, and another division would give other shares.", "zero_of_the_shifts": "The blank only adds HfO₂ to HfO₂, which should shift nothing, yet its vacuum step lies 0.26 ± 0.05 V from that of the stack with no layer, for an unknown cause. So the zero of these shifts is unsure by about that much, and those from the blank were mostly more negative than the measured ones.", "threshold_shift_of_all_cells_V": {"mean": -0.777, "standard_error": 0.094, "cells": 124, "mean_from_the_stack_with_no_layer": -0.51}, "r2SCAN": {"vacuum_step_hafnia_less_silica_eV": -1.759, "slab_gap_eV": 2.337, "highest_filled_state_shares": {"O": 0.41, "Si": 0.02, "Hf": 0.01, "B": 0.0, "Ag": 0.56}, "lowest_empty_state_shares": {"O": 0.42, "Si": 0.03, "Hf": 0.06, "B": 0.01, "Ag": 0.49}, "threshold_shift_V": 0.376, "largest_force_left_eV_per_angstrom": 0.243, "dopants": {"Ag": {"effective_coordination_number": 2.63, "oxygen_bond_angstrom": 2.218, "share_of_its_oxygens_on_Si": 0.46, "share_of_its_oxygens_on_Hf": 0.69}, "B": {"effective_coordination_number": 2.97, "oxygen_bond_angstrom": 1.366, "share_of_its_oxygens_on_Si": 0.17, "share_of_its_oxygens_on_Hf": 0.83}}, "Si_O_Si_bridges": 43, "oxygens_on_one_Si": 10, "O_O_bonds": 0}, "structure_from_the_learned_potentials": {"cell_angstrom": [10.5, 10.5, 29.0], "elements": "O O O O O O O O Si O Si O O O Si O Si O O Si O Si O O Si Si Si O O O Si O O O Si O Si O O O Si O O O O O O O O Si Si Si Si O Si O O O O Si O O Si O Si O Si O O O Si Si Hf O O Hf Hf O O O O Hf O O O O O Hf O Hf O O O O Hf O O Hf O Hf O Hf O O O O O O Hf O O O O Hf Hf Hf O Hf O O Hf O O O Hf O Hf O O O Hf Hf O O Hf O Hf O O O Hf O Hf O B Ag O Ag Ag Ag O O O B Ag Ag O O", "tags": "00101010110110110010100000011110010101010110100010100010111100111010101121212222121221211112112121121212221122221211212211212212212211211112121111111111111111", "positions_angstrom": [[5.346, 7.885, 5.739], [6.791, 5.822, 6.14], [6.632, 8.758, 9.769], [0.037, 2.566, 6.955], [4.398, 6.698, 14.166], [3.437, 4.273, 8.374], [8.659, 5.505, 12.334], [1.665, 0.792, 5.987], [3.696, 8.838, 11.402], [6.093, 0.752, 10.486], [1.586, 2.216, 6.749], [7.283, 5.12, 10.172], [0.064, 9.015, 10.717], [2.336, 8.826, 7.486], [7.177, 10.324, 9.657], [1.764, 3.355, 10.236], [7.77, 0.373, 6.588], [4.191, 5.452, 6.116], [6.402, 4.024, 12.386], [1.474, 7.513, 7.962], [4.466, 1.313, 12.569], [8.383, 5.905, 6.409], [7.542, 0.557, 8.184], [5.347, 9.317, 7.936], [9.937, 8.491, 6.199], [5.214, 8.133, 9.05], [2.143, 9.734, 6.125], [0.08, 3.745, 12.166], [4.78, 8.796, 12.567], [4.128, 7.879, 10.169], [9.966, 10.421, 11.28], [5.153, 6.782, 8.135], [8.458, 3.424, 8.275], [2.375, 0.038, 14.03], [2.932, 2.97, 9.189], [3.584, 10.309, 10.721], [5.375, 6.476, 6.538], [6.364, 6.698, 12.35], [8.534, 5.994, 8.035], [2.263, 8.294, 11.899], [9.028, 3.075, 6.777], [6.863, 2.275, 17.918], [9.876, 4.918, 10.002], [8.937, 9.77, 6.289], [0.486, 6.472, 11.796], [9.098, 7.178, 5.663], [3.725, 9.862, 5.684], [1.899, 6.135, 7.182], [8.469, 0.017, 10.644], [8.52, 4.809, 9.145], [7.112, 5.333, 11.819], [2.922, 4.879, 6.943], [5.168, 9.394, 6.307], [10.449, 7.977, 7.654], [5.515, 7.608, 13.45], [0.84, 8.941, 5.42], [4.127, 2.32, 10.048], [0.205, 1.318, 10.835], [10.046, 10.396, 12.881], [0.994, 2.608, 11.446], [6.382, 10.398, 5.874], [2.355, 1.893, 8.136], [1.041, 7.749, 10.974], [2.013, 2.144, 12.586], [4.576, 1.076, 10.959], [8.192, 1.866, 6.08], [3.101, 1.398, 13.506], [2.261, 3.598, 6.152], [1.574, 7.243, 9.539], [8.988, 4.465, 5.925], [10.041, 5.17, 11.599], [8.297, 5.359, 16.116], [3.981, 2.353, 23.154], [9.866, 6.333, 18.868], [2.692, 4.106, 23.524], [7.696, 8.87, 15.988], [1.315, 4.105, 22.055], [0.193, 9.355, 21.758], [7.973, 5.848, 21.564], [7.967, 9.35, 21.563], [7.354, 5.373, 17.555], [3.977, 9.353, 23.155], [4.555, 5.555, 18.688], [5.446, 5.854, 21.757], [5.132, 7.603, 23.576], [0.666, 1.126, 16.003], [2.719, 9.353, 21.572], [5.698, 4.004, 17.982], [1.186, 8.932, 17.879], [0.284, 4.492, 18.143], [9.157, 0.594, 19.196], [7.937, 7.602, 23.516], [8.962, 8.575, 17.706], [7.715, 4.174, 15.239], [1.314, 7.606, 22.056], [2.042, 7.653, 19.965], [2.686, 0.603, 23.526], [2.49, 9.573, 19.261], [4.112, 9.378, 17.98], [3.983, 5.853, 23.152], [9.877, 5.063, 16.486], [6.566, 4.104, 22.049], [6.655, 0.551, 19.895], [10.378, 7.606, 23.58], [5.133, 4.104, 23.577], [2.689, 7.606, 23.528], [4.866, 3.57, 16.209], [1.728, 4.166, 19.831], [9.226, 9.353, 23.147], [2.723, 5.857, 21.571], [0.195, 2.355, 21.758], [5.442, 9.355, 21.759], [4.35, 2.722, 18.702], [9.228, 2.354, 23.148], [5.228, 0.68, 18.266], [0.336, 10.157, 14.691], [5.129, 0.604, 23.579], [2.565, 2.139, 19.415], [7.936, 0.606, 23.512], [10.376, 0.604, 23.576], [0.138, 7.53, 17.203], [8.827, 10.306, 15.29], [7.939, 4.106, 23.525], [7.135, 7.566, 19.824], [6.559, 0.605, 22.047], [7.97, 2.362, 21.564], [7.995, 9.494, 19.259], [0.198, 5.856, 21.763], [10.38, 4.102, 23.578], [1.343, 0.615, 20.003], [1.312, 0.605, 22.054], [9.227, 5.852, 23.15], [2.418, 0.845, 17.674], [9.272, 3.846, 19.269], [6.562, 7.605, 22.046], [3.518, 2.366, 14.731], [2.777, 5.909, 19.436], [6.731, 9.74, 17.615], [3.889, 0.569, 19.787], [2.721, 2.351, 21.572], [8.074, 5.776, 19.473], [5.443, 2.355, 21.759], [8.103, 2.206, 19.472], [6.764, 4.143, 19.898], [4.442, 2.341, 15.757], [2.463, 7.392, 14.646], [6.385, 8.445, 14.548], [3.565, 9.649, 15.803], [8.219, 2.04, 15.317], [5.178, 7.59, 18.294], [1.154, 2.709, 17.747], [8.364, 6.942, 15.735], [0.548, 8.257, 15.285], [1.383, 1.497, 17.067], [7.41, 2.12, 12.261], [5.445, 4.652, 14.307], [4.885, 1.177, 16.292], [1.661, 5.985, 17.747]]}, "structure_after_r2SCAN": {"cell_angstrom": [10.5, 10.5, 29.0], "elements": "O O O O O O O O Si O Si O O O Si O Si O O Si O Si O O Si Si Si O O O Si O O O Si O Si O O O Si O O O O O O O O Si Si Si Si O Si O O O O Si O O Si O Si O Si O O O Si Si Hf O O Hf Hf O O O O Hf O O O O O Hf O Hf O O O O Hf O O Hf O Hf O Hf O O O O O O Hf O O O O Hf Hf Hf O Hf O O Hf O O O Hf O Hf O O O Hf Hf O O Hf O Hf O O O Hf O Hf O B Ag O Ag Ag Ag O O O B Ag Ag O O", "tags": "00101010110110110010100000011110010101010110100010100010111100111010101121212222121221211112112121121212221122221211212211212212212211211112121111111111111111", "positions_angstrom": [[5.346, 7.885, 5.739], [6.791, 5.822, 6.14], [6.646, 8.725, 9.746], [0.037, 2.566, 6.955], [4.5, 6.651, 14.011], [3.437, 4.273, 8.374], [8.568, 5.343, 12.33], [1.665, 0.792, 5.987], [3.676, 8.866, 11.399], [6.109, 0.695, 10.455], [1.586, 2.216, 6.749], [7.255, 5.072, 10.129], [0.296, 9.222, 10.478], [2.336, 8.826, 7.486], [7.207, 10.296, 9.648], [1.817, 3.341, 10.289], [7.77, 0.373, 6.588], [4.191, 5.452, 6.116], [6.139, 4.144, 12.355], [1.474, 7.513, 7.962], [4.526, 1.362, 12.516], [8.383, 5.905, 6.409], [7.542, 0.557, 8.184], [5.347, 9.317, 7.936], [9.937, 8.491, 6.199], [5.214, 8.133, 9.05], [2.143, 9.734, 6.125], [0.268, 3.968, 12.246], [4.786, 8.814, 12.554], [4.112, 7.922, 10.158], [10.011, 10.463, 11.22], [5.153, 6.782, 8.135], [8.458, 3.424, 8.275], [2.511, -0.154, 13.771], [2.932, 2.97, 9.189], [3.553, 10.348, 10.757], [5.375, 6.476, 6.538], [6.408, 6.768, 12.146], [8.534, 5.994, 8.035], [2.262, 8.239, 11.886], [9.028, 3.075, 6.777], [7.304, 1.701, 17.654], [9.865, 4.896, 10.022], [8.937, 9.77, 6.289], [0.229, 6.692, 11.738], [9.098, 7.178, 5.663], [3.725, 9.862, 5.684], [1.899, 6.135, 7.182], [8.534, -0.07, 10.574], [8.52, 4.809, 9.145], [7.031, 5.303, 11.746], [2.922, 4.879, 6.943], [5.168, 9.394, 6.307], [10.449, 7.977, 7.654], [5.602, 7.59, 13.294], [0.84, 8.941, 5.42], [4.164, 2.309, 9.991], [0.116, 1.479, 11.015], [10.161, 10.148, 12.792], [1.038, 2.71, 11.556], [6.382, 10.398, 5.874], [2.355, 1.893, 8.136], [1.022, 7.832, 10.896], [2.034, 2.194, 12.714], [4.625, 1.081, 10.908], [8.192, 1.866, 6.08], [3.164, 1.3, 13.443], [2.261, 3.598, 6.152], [1.582, 7.188, 9.53], [8.988, 4.465, 5.925], [9.992, 5.243, 11.604], [8.65, 4.863, 15.822], [4.462, 1.79, 22.878], [10.35, 5.769, 18.724], [3.174, 3.543, 23.248], [7.997, 8.306, 15.739], [1.797, 3.542, 21.779], [0.675, 8.792, 21.482], [8.455, 5.285, 21.288], [8.449, 8.787, 21.287], [7.783, 4.832, 17.295], [4.459, 8.79, 22.879], [5.01, 5.006, 18.428], [5.928, 5.291, 21.481], [5.613, 7.04, 23.3], [0.907, 0.616, 15.86], [3.201, 8.79, 21.296], [6.172, 3.452, 17.737], [1.595, 8.421, 17.632], [0.707, 3.995, 17.835], [9.578, -0.015, 18.887], [8.419, 7.038, 23.24], [9.28, 7.86, 17.449], [8.278, 3.52, 15.06], [1.796, 7.043, 21.78], [2.486, 7.103, 19.69], [3.168, 0.04, 23.25], [2.939, 9.028, 18.971], [4.52, 8.875, 17.647], [4.465, 5.29, 22.876], [10.263, 4.846, 16.246], [7.048, 3.541, 21.774], [7.1, -0.002, 19.631], [10.86, 7.042, 23.304], [5.615, 3.54, 23.301], [3.171, 7.043, 23.252], [5.436, 3.061, 15.9], [2.152, 3.632, 19.548], [9.708, 8.79, 22.871], [3.205, 5.294, 21.295], [0.677, 1.792, 21.482], [5.924, 8.792, 21.484], [4.765, 2.202, 18.382], [9.71, 1.791, 22.872], [5.668, 0.139, 17.98], [0.587, 9.722, 14.474], [5.611, 0.041, 23.303], [2.997, 1.608, 19.12], [8.418, 0.043, 23.236], [10.858, 0.041, 23.3], [0.555, 7.0, 16.997], [9.146, 9.774, 15.201], [8.421, 3.543, 23.249], [7.549, 7.001, 19.582], [7.041, 0.042, 21.771], [8.451, 1.799, 21.288], [8.39, 8.9, 18.992], [0.68, 5.293, 21.487], [10.862, 3.539, 23.302], [1.804, 0.07, 19.728], [1.794, 0.042, 21.778], [9.709, 5.289, 22.874], [2.799, 0.32, 17.386], [9.701, 3.261, 18.894], [7.044, 7.042, 21.77], [3.648, 2.016, 14.82], [3.218, 5.365, 19.162], [7.115, 9.166, 17.391], [4.335, 0.045, 19.482], [3.203, 1.788, 21.297], [8.511, 5.25, 19.202], [5.925, 1.792, 21.483], [8.57, 1.614, 19.193], [7.229, 3.577, 19.625], [4.794, 1.888, 15.573], [2.543, 7.089, 14.434], [6.524, 8.314, 14.42], [3.959, 9.292, 15.367], [8.675, 1.412, 15.376], [5.328, 6.984, 17.758], [1.608, 2.236, 17.45], [8.346, 6.352, 15.282], [0.661, 7.783, 15.074], [1.754, 0.989, 16.821], [7.174, 2.497, 13.302], [5.207, 4.646, 14.408], [5.264, 0.697, 16.017], [2.105, 5.466, 17.477]]}, "run_times": ["melt and quench of 2 cells with the learned potential PET-MAD, 64 runs (158 atoms): 3,214 to 6,331 s each on 4 vCPUs (AMD EPYC, Intel Xeon).", "r²SCAN relaxation, 126 runs (158 atoms): 135 to 856 s each on 16 vCPUs (AMD EPYC, Intel Xeon).", "HSE06 single point, 4 runs (158 atoms): 378 to 540 s each on 16 vCPUs (AMD EPYC)."]}